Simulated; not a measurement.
{"formula": "NaIr2Ga2", "space_group": "P4/mbm", "property": "orbital make-up of the electronic states", "method": {"name": "r²SCAN, with Löwdin's projections of the states", "program": "our DFT code", "known_error": "In our tests on 61 crystals, our DFT code and VASP agreed within 0.05 eV on a centre and 1 point on a share nine times in ten, but another choice of orbitals often changes a share by 10 to 60% of itself, and typically moves a centre by 0.1 eV, or by 0.3 for an early metal's d and 0.7 for a metal's p."}, "notes": ["Our DFT code projects the states on free atoms' orbitals, made orthogonal by Löwdin's method, and our own script averages over energy, so counts and shares are approximate.", "A shell's centre is the mean energy of the middle 80% of its filled states, over all its element's atoms, and its marks are the means around their 10% and 90% points. Its count includes its share of the bonds, so a formally empty shell has one too.", "Energies are from the Fermi level, and states are counted down to −12 eV, or −17 for Ga 4s and Ga 4p. A shell may have gaps between its marks, so its centre is a mean and needn't be a level. Weight in a distant band can pull a mark far out, and the centre too.", "Densities of states are of both spins, and are converged to about 5%, except beside narrow peaks and in dips. Those at the Fermi level are averaged over about 0.1 eV, so beside a steep edge they take in its tail.", "The rest of the states lies in shells that aren't named, such as most elements' outer s, or in no orbital, as between the atoms. Most metals' empty p shells aren't projected on, so their neighbours' counts and shares take in part of that weight.", "These states are calculated without spin–orbit coupling, which would split Ir 5d."], "structure": {"cell": {"a": 7.367, "c": 2.847}, "sites": [["Na", "2a", 0, 0, 0], ["Ir", "4h", 0.1502, 0.6502, 0.5], ["Ga", "4g", 0.3555, 0.8555, 0]], "relaxed_in": "r²SCAN", "starting_structure": "a calculated one from the Open Quantum Materials Database"}, "values": {"filled_shells": {"Ir 5d": {"electrons_per_atom": 8.2, "centre_eV": -2.36, "lower_mark_eV": -4.8, "upper_mark_eV": -0.7}, "Ga 4s": {"electrons_per_atom": 1.1, "centre_eV": -7.18, "lower_mark_eV": -9.7, "upper_mark_eV": -3.3}, "Ga 4p": {"electrons_per_atom": 2.2, "centre_eV": -3.79, "lower_mark_eV": -7.7, "upper_mark_eV": -0.9}}, "states_at_the_fermi_level_per_eV_per_atom": 0.22, "mean_states_per_eV_per_atom_in_ranges_from_the_fermi_level": {"−1.5 to 0 eV": 0.85, "−0.3 to 0 eV": 0.28, "0 to 0.3 eV": 0.24, "0 to 1.5 eV": 0.23}, "shares_at_the_fermi_level_percent": {"Ir 5d": 62, "Ga 4p": 25, "Ga 4s": 3, "the rest": 10}, "states_at_the_fermi_level_per_eV_per_atom_of_its_element": {"Ir 5d": 0.34, "Ga 4s": 0.019, "Ga 4p": 0.14}}, "ground_state": {"method": "r²SCAN", "program": "our DFT code", "energy_above_hull_meV_per_atom": 0, "magnetic_order": "none"}, "notes_on_the_results": {"notes": ["Within 1.5 eV of the Fermi level the density of states, per eV and atom and averaged over about 0.1 eV, is highest (1.27) at −1.35 eV. It stays above half of that from −2.23 to −0.33 eV, which reaches beyond those 1.5 eV. Within 1.5 eV of the Fermi level it is lowest (0.20) at +1.00 eV."]}, "run_times": {"this_property": ["Our DFT code, r²SCAN single point with density of states (10 atoms, 300 k-points, 1,863-point k-mesh for the density of states): 15 s on 16 vCPUs (Intel Xeon)."]}}